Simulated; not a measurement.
{"material": "amorphous SiO₂/largely crystalline HfO₂ with an oxide layer of 75% Tl and 25% Ti", "family": "dipole layers between amorphous silica and largely crystalline hafnia", "design": {"dopant": "Tl", "codopant": "Ti", "share": 25}, "added_cations_1e14_per_cm2": {"Ti": 1.81, "Tl": 5.44}, "method": "Learned potentials made this structure. NEP89 quenched the two films, and PET-MAD relaxed them, and then, with every mass set to 25 u, melted the middle of the stack at 5000 K, held it at 3200 K for 4.5 ps, cooled it to 1400 K in 9 ps and then to 100 K, and relaxed it. r²SCAN at 500 eV (PAW, Γ point, dipole correction) then relaxed it for up to 12 steps, towards 0.12 eV/Å. Atoms tagged 0 stayed where the potentials put them, and those tagged 2 moved as one body. The undoped stacks' and crystalline oxides' values were calculated beforehand in the DFT code, with the same PAW files. A threshold shift is the vacuum step of a blank, which is the same stack with a layer of HfO₂, less this stack's.", "check_against_measurements": "This method missed its check: for six elements, differences between mean shifts were 0.32 V off, where 0.25 was allowed and predicting no change gives 0.44. That supports a large change's direction, and not its size. The other quantities are unchecked. Measured with Ti alone, in other stacks: about +0.25 V for 1 nm of its oxide (Maeng et al., Applied Physics Letters 96, 082905, 2010). No measured shift was compared for Tl.", "limits": "There is no silicon channel, gate metal or fixed charge, and the layer was put at the interface by hand. The potentials have no explicit long-range electrostatics. PET-MAD's energies favour large dipoles more than r²SCAN's do, so it probably exaggerates differences between layers. The slab's free faces can set its gap. The melt's height is fixed by an assumed volume for each oxide, which the added thickness mostly repeats.", "note": "This is one small glass. Its step scatters from glass to glass by 0.6 to 1.2 V, depending on the layer, so only the mean of many is a prediction. A state's shares are as the DFT code divides it among the atoms, and another division would give other shares.", "zero_of_the_shifts": "The blank only adds HfO₂ to HfO₂, which should shift nothing, yet its vacuum step lies 0.26 ± 0.05 V from that of the stack with no layer, for an unknown cause. So the zero of these shifts is unsure by about that much, and those from the blank were mostly more negative than the measured ones.", "threshold_shift_of_all_cells_V": {"mean": -0.962, "standard_error": 0.072, "cells": 125, "mean_from_the_stack_with_no_layer": -0.69}, "r2SCAN": {"vacuum_step_hafnia_less_silica_eV": -0.469, "slab_gap_eV": 3.213, "highest_filled_state_shares": {"O": 0.76, "Si": 0.0, "Hf": 0.03, "Tl": 0.2, "Ti": 0.0}, "lowest_empty_state_shares": {"O": 0.25, "Si": 0.0, "Hf": 0.05, "Tl": 0.31, "Ti": 0.39}, "threshold_shift_V": -1.233, "largest_force_left_eV_per_angstrom": 0.076, "dopants": {"Ti": {"effective_coordination_number": 4.68, "oxygen_bond_angstrom": 1.907, "share_of_its_oxygens_on_Si": 0.09, "share_of_its_oxygens_on_Hf": 1.0}, "Tl": {"effective_coordination_number": 4.21, "oxygen_bond_angstrom": 2.695, "share_of_its_oxygens_on_Si": 0.61, "share_of_its_oxygens_on_Hf": 0.74}}, "Si_O_Si_bridges": 43, "oxygens_on_one_Si": 10, "O_O_bonds": 0}, "structure_from_the_learned_potentials": {"cell_angstrom": [10.5, 10.5, 29.0], "elements": "O O O O O Si Si Si Si O Si Si O O O O O O O O Si Si O O Si Si O O O O Si O O Si Si O O Si O O Si Si Si Si O Si O O O O O O Si Si O O O Si O O O O O Si O O O O O Si O O Hf O Hf Hf Hf Hf O O O O O O O O O O O Hf O O O O O O O O O O O O O O Hf Hf Hf O O O O O Hf Hf Hf O O O O O Hf Hf Hf Hf Hf Hf O Hf O Hf Hf O O O O O Hf Hf O O Hf O O O O O Tl O Tl O O O Tl Ti Tl Tl Tl O Ti", "tags": "011010011110010011100101011000111100001111111011100001110000000000111001221111211121211221222121121212211212212121211212122122221122111121222112111111111111111", "positions_angstrom": [[1.5, 6.109, 8.701], [0.223, 1.298, 11.767], [9.783, 9.41, 12.022], [9.453, 1.032, 5.374], [10.062, 7.07, 13.053], [4.208, 8.184, 6.379], [9.647, 2.476, 6.169], [6.686, 4.502, 12.319], [0.104, 7.982, 11.861], [3.675, 9.369, 10.569], [7.414, 3.814, 9.6], [3.072, 6.487, 8.568], [7.533, 4.379, 8.07], [8.056, 4.94, 12.986], [8.498, 3.562, 5.756], [2.8, 2.696, 7.693], [2.373, 1.306, 10.072], [0.746, 3.131, 9.833], [4.228, 7.691, 12.535], [9.347, 2.106, 7.732], [7.524, 4.675, 6.484], [10.134, 4.197, 10.299], [7.769, 8.031, 7.813], [2.05, 3.012, 12.144], [6.704, 9.218, 7.843], [0.027, 6.672, 9.0], [2.348, 5.681, 17.375], [3.265, 4.152, 5.609], [8.193, 6.123, 6.1], [9.105, 8.671, 5.573], [1.342, 2.136, 10.973], [6.372, 2.872, 12.349], [9.309, 0.37, 9.814], [6.716, 1.669, 11.315], [9.963, 10.041, 5.886], [0.976, 9.902, 5.366], [5.645, 8.907, 6.658], [2.952, 1.328, 8.558], [5.591, 0.507, 11.223], [0.665, 4.26, 14.105], [6.588, 6.832, 16.349], [3.256, 7.975, 11.298], [9.461, 0.353, 11.407], [1.421, 4.452, 12.7], [9.705, 5.312, 9.235], [2.338, 2.895, 6.137], [8.043, 0.938, 11.93], [3.499, 6.803, 10.117], [6.677, 2.356, 9.8], [3.351, 7.867, 7.732], [0.69, 3.065, 6.004], [9.98, 10.101, 7.508], [4.397, 5.188, 6.247], [4.904, 10.207, 9.979], [5.951, 9.173, 9.29], [2.592, 5.527, 12.635], [5.934, 4.643, 6.044], [2.359, 10.478, 5.981], [3.961, 5.355, 7.816], [3.424, 9.337, 5.559], [2.252, 0.192, 7.613], [2.692, 1.472, 5.387], [4.458, 0.77, 8.822], [8.807, 7.499, 6.706], [10.143, 7.243, 7.569], [4.354, 6.725, 5.632], [10.277, 7.592, 10.283], [8.762, 3.383, 10.414], [6.694, 4.857, 10.652], [9.003, 0.622, 8.289], [7.481, 0.161, 7.86], [1.721, 8.184, 11.788], [4.05, 5.08, 23.205], [5.2, 3.33, 23.63], [9.226, 5.826, 19.834], [9.409, 3.717, 17.51], [9.291, 5.619, 14.452], [3.279, 8.314, 19.636], [10.449, 3.339, 23.634], [1.615, 3.368, 20.058], [7.952, 6.709, 15.476], [9.579, 2.42, 19.249], [2.757, 3.337, 23.581], [0.902, 3.207, 16.894], [5.52, 5.081, 21.816], [2.791, 1.605, 18.308], [6.735, 8.068, 17.468], [5.519, 8.582, 21.813], [10.446, 10.338, 23.629], [7.653, 1.577, 19.206], [8.004, 10.337, 23.579], [8.046, 8.586, 21.622], [5.52, 1.584, 21.811], [5.445, 7.211, 15.232], [2.755, 10.334, 23.576], [6.809, 10.331, 20.043], [5.436, 5.238, 12.99], [2.799, 1.589, 21.621], [4.14, 10.092, 19.69], [2.797, 8.588, 21.617], [8.072, 4.916, 18.562], [5.197, 10.333, 23.626], [5.194, 6.831, 23.628], [5.778, 1.46, 18.231], [5.843, 5.111, 19.115], [1.385, 10.339, 22.103], [4.33, 1.595, 19.481], [8.048, 5.085, 21.624], [10.445, 6.835, 23.63], [1.005, 10.272, 19.945], [8.003, 6.839, 23.579], [6.001, 5.518, 17.157], [6.638, 3.333, 22.104], [0.952, 1.643, 19.188], [1.388, 3.339, 22.105], [0.358, 5.992, 15.827], [8.86, 4.115, 15.671], [8.049, 1.588, 21.623], [8.069, 2.181, 17.305], [8.007, 3.336, 23.581], [2.447, 5.102, 19.337], [4.047, 8.582, 23.202], [9.298, 8.586, 23.207], [1.59, 7.424, 16.556], [6.634, 6.833, 22.105], [9.301, 5.085, 23.208], [2.753, 6.838, 23.572], [4.053, 1.583, 23.205], [2.758, 7.635, 15.046], [3.947, 6.282, 14.051], [6.636, 10.334, 22.104], [0.269, 8.588, 21.817], [3.217, 4.633, 15.103], [6.63, 3.264, 20.0], [10.441, 8.57, 16.778], [6.918, 6.745, 20.008], [9.301, 1.588, 23.208], [7.56, 8.614, 19.268], [0.271, 1.592, 21.818], [2.798, 5.083, 21.619], [1.383, 6.837, 22.101], [0.402, 0.547, 17.521], [8.753, 10.135, 18.518], [0.269, 5.087, 21.815], [1.677, 6.886, 20.047], [0.128, 5.037, 18.78], [4.019, 4.221, 10.738], [4.251, 6.557, 19.386], [4.673, 9.462, 16.288], [9.398, 7.742, 19.267], [4.186, 3.915, 19.206], [0.23, 4.837, 11.639], [8.853, 0.26, 15.86], [0.011, 9.436, 18.345], [6.87, 7.885, 12.799], [2.137, 1.165, 15.931], [6.087, 2.936, 15.962], [2.265, 8.683, 17.979], [1.601, 4.557, 15.879]]}, "structure_after_r2SCAN": {"cell_angstrom": [10.5, 10.5, 29.0], "elements": "O O O O O Si Si Si Si O Si Si O O O O O O O O Si Si O O Si Si O O O O Si O O Si Si O O Si O O Si Si Si Si O Si O O O O O O Si Si O O O Si O O O O O Si O O O O O Si O O Hf O Hf Hf Hf Hf O O O O O O O O O O O Hf O O O O O O O O O O O O O O Hf Hf Hf O O O O O Hf Hf Hf O O O O O Hf Hf Hf Hf Hf Hf O Hf O Hf Hf O O O O O Hf Hf O O Hf O O O O O Tl O Tl O O O Tl Ti Tl Tl Tl O Ti", "tags": "011010011110010011100101011000111100001111111011100001110000000000111001221111211121211221222121121212211212212121211212122122221122111121222112111111111111111", "positions_angstrom": [[1.5, 6.109, 8.701], [0.216, 1.317, 11.759], [9.81, 9.421, 11.996], [9.453, 1.032, 5.374], [10.148, 7.097, 13.032], [4.208, 8.184, 6.379], [9.647, 2.476, 6.169], [6.725, 4.551, 12.254], [0.132, 8.003, 11.817], [3.677, 9.38, 10.532], [7.422, 3.801, 9.585], [3.072, 6.487, 8.568], [7.533, 4.379, 8.07], [8.109, 5.013, 12.867], [8.498, 3.562, 5.756], [2.8, 2.696, 7.693], [2.364, 1.299, 10.067], [0.735, 3.112, 9.798], [4.254, 7.722, 12.489], [9.347, 2.106, 7.732], [7.524, 4.675, 6.484], [10.14, 4.199, 10.258], [7.769, 8.031, 7.813], [2.038, 3.029, 12.12], [6.704, 9.218, 7.843], [0.024, 6.661, 8.992], [2.472, 5.748, 17.18], [3.265, 4.152, 5.609], [8.193, 6.123, 6.1], [9.105, 8.671, 5.573], [1.336, 2.144, 10.957], [6.426, 2.91, 12.315], [9.319, 0.378, 9.808], [6.728, 1.68, 11.304], [9.963, 10.041, 5.886], [0.976, 9.902, 5.366], [5.645, 8.907, 6.658], [2.952, 1.328, 8.558], [5.587, 0.531, 11.223], [0.718, 4.403, 14.04], [6.614, 7.0, 16.197], [3.277, 7.983, 11.26], [9.464, 0.361, 11.399], [1.462, 4.511, 12.622], [9.711, 5.29, 9.174], [2.338, 2.895, 6.137], [8.042, 0.928, 11.921], [3.532, 6.805, 10.095], [6.714, 2.33, 9.775], [3.351, 7.867, 7.732], [0.69, 3.065, 6.004], [9.98, 10.101, 7.508], [4.397, 5.188, 6.247], [4.915, 10.217, 9.978], [5.962, 9.182, 9.291], [2.664, 5.537, 12.496], [5.934, 4.643, 6.044], [2.359, 10.478, 5.981], [3.961, 5.355, 7.816], [3.424, 9.337, 5.559], [2.252, 0.192, 7.613], [2.692, 1.472, 5.387], [4.458, 0.77, 8.822], [8.807, 7.499, 6.706], [10.143, 7.243, 7.569], [4.354, 6.725, 5.632], [10.245, 7.578, 10.266], [8.77, 3.393, 10.411], [6.694, 4.864, 10.59], [9.003, 0.622, 8.289], [7.481, 0.161, 7.86], [1.736, 8.204, 11.705], [4.265, 5.212, 22.984], [5.415, 3.461, 23.409], [9.452, 5.954, 19.643], [9.537, 3.875, 17.293], [9.316, 5.691, 14.356], [3.392, 8.42, 19.388], [10.665, 3.471, 23.413], [1.858, 3.447, 19.829], [7.957, 6.843, 15.282], [9.771, 2.572, 19.017], [2.973, 3.469, 23.36], [1.018, 3.228, 16.772], [5.735, 5.213, 21.595], [3.024, 1.755, 18.008], [6.864, 8.228, 17.305], [5.734, 8.714, 21.593], [10.661, 10.47, 23.408], [7.865, 1.687, 19.023], [8.219, 10.468, 23.358], [8.261, 8.718, 21.401], [5.736, 1.716, 21.59], [5.416, 7.309, 15.13], [2.97, 10.466, 23.356], [6.987, 10.438, 19.828], [5.475, 5.271, 12.923], [3.014, 1.721, 21.4], [4.274, 10.19, 19.301], [3.012, 8.72, 21.396], [8.263, 5.073, 18.374], [5.412, 10.465, 23.405], [5.41, 6.963, 23.408], [5.939, 1.588, 18.089], [6.043, 5.246, 18.948], [1.6, 10.471, 21.882], [4.457, 1.816, 19.299], [8.263, 5.217, 21.403], [10.661, 6.967, 23.409], [1.208, 10.475, 19.684], [8.218, 6.971, 23.359], [6.136, 5.654, 17.007], [6.853, 3.465, 21.883], [1.136, 1.809, 18.833], [1.603, 3.471, 21.885], [0.241, 5.879, 15.955], [8.776, 4.141, 15.469], [8.265, 1.72, 21.402], [8.24, 2.29, 17.132], [8.222, 3.468, 23.36], [2.627, 5.214, 19.142], [4.262, 8.714, 22.981], [9.513, 8.718, 22.986], [1.492, 7.432, 16.389], [6.849, 6.964, 21.884], [9.516, 5.217, 22.987], [2.968, 6.97, 23.352], [4.268, 1.714, 22.984], [2.525, 7.446, 14.794], [3.983, 6.31, 13.99], [6.851, 10.466, 21.883], [0.484, 8.72, 21.596], [3.312, 4.566, 14.95], [6.848, 3.401, 19.788], [10.453, 8.705, 16.502], [7.097, 6.892, 19.799], [9.516, 1.72, 22.988], [7.795, 8.744, 19.081], [0.486, 1.723, 21.597], [3.014, 5.215, 21.398], [1.598, 6.969, 21.88], [0.597, 0.631, 17.216], [8.958, 10.282, 18.342], [0.484, 5.219, 21.594], [1.84, 6.985, 19.848], [0.328, 5.12, 18.637], [4.045, 4.215, 10.727], [4.402, 6.693, 19.156], [5.088, 10.151, 16.747], [9.622, 7.853, 19.044], [4.384, 4.028, 19.049], [0.266, 4.879, 11.561], [9.005, 0.337, 15.638], [0.23, 9.561, 18.092], [6.827, 8.087, 12.915], [2.338, 1.217, 15.589], [6.403, 3.164, 15.635], [2.185, 8.696, 17.816], [1.732, 4.591, 15.78]]}, "run_times": ["melt and quench of 2 cells with the learned potential PET-MAD, 64 runs (159 atoms): 1,997 to 5,311 s each on 4 vCPUs (AMD EPYC, Intel Xeon).", "r²SCAN relaxation, 125 runs (159 atoms): 112 to 1,273 s each on 16 vCPUs (AMD EPYC, Intel Xeon).", "HSE06 single point, 4 runs (159 atoms): 459 to 720 s each on 16 vCPUs (AMD EPYC)."]}